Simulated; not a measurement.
{"formula": "Na3In3GeI8", "space_group": "R-3m", "property": "orbital make-up of the electronic states", "method": {"name": "r²SCAN+rVV10, with Löwdin's projections of the states", "program": "our DFT code", "known_error": "In our tests on 61 crystals, our DFT code and VASP agreed within 0.05 eV on a centre and 1 point on a share nine times in ten, but another choice of orbitals often changes a share by 10 to 60% of itself, and typically moves a centre by 0.1 eV, or by 0.3 for an early metal's d and 0.7 for a metal's p."}, "notes": ["Our DFT code projects the states on free atoms' orbitals, made orthogonal by Löwdin's method, and our own script averages over energy, so counts and shares are approximate.", "A shell's centre is the mean energy of the middle 80% of its filled states, over all its element's atoms, and its marks are the means around their 10% and 90% points. Its count includes its share of the bonds, so a formally empty shell has one too.", "Energies are from the valence-band top, and states are counted down to −17 eV. A shell may have gaps between its marks, so its centre is a mean and needn't be a level. Weight in a distant band can pull a mark far out, and the centre too.", "The shares of the highest filled and the lowest empty state are means over any states that are degenerate with them. Those within 0.3 eV can differ, since a flatter band nearby can outweigh that state.", "The rest of the states lies in shells that aren't named, such as most elements' outer s, or in no orbital, as between the atoms. Most metals' empty p shells aren't projected on, so their neighbours' counts and shares take in part of that weight.", "These states are calculated without spin–orbit coupling, which would split I 5p and In 5p.", "The remaining notes are on the crystal's structure and ground state.", "The gap of a halide in r²SCAN+rVV10 is typically 25 to 35% too narrow, by our tests."], "structure": {"cell": {"a": 9.107, "c": 24.053}, "sites": [["Na", "9d", 0.5, 0, 0.5], ["In", "9e", 0.5, 0, 0], ["Ge", "3b", 0, 0, 0.5], ["I", "6c", 0, 0, 0.2411], ["I", "18h", 0.1597, 0.8403, 0.5713]], "relaxed_in": "r²SCAN+rVV10", "starting_structure": "a calculated one from the Alexandria database"}, "values": {"filled_shells": {"In 5s": {"electrons_per_atom": 2.0, "centre_eV": -2.98, "lower_mark_eV": -4.7, "upper_mark_eV": -0.5}, "In 5p": {"electrons_per_atom": 0.9, "centre_eV": null, "lower_mark_eV": null, "upper_mark_eV": -2.0}, "Ge 4s": {"electrons_per_atom": 2.0, "centre_eV": -7.07, "lower_mark_eV": -9.4, "upper_mark_eV": -1.0}, "Ge 4p": {"electrons_per_atom": 1.8, "centre_eV": null, "lower_mark_eV": null, "upper_mark_eV": -2.6}, "I 5p": {"electrons_per_atom": 5.4, "centre_eV": -2.35, "lower_mark_eV": -3.9, "upper_mark_eV": -1.2}}, "shares_within_0.3_eV_of_the_valence_band_top_percent": {"I 5p": 61, "In 5s": 36, "the rest": 2}, "shares_within_0.3_eV_of_the_conduction_band_bottom_percent": {"Ge 4p": 42, "In 5p": 33, "I 5p": 13, "the rest": 13}, "shares_of_the_highest_filled_state_percent": {"I 5p": 63, "In 5s": 35, "the rest": 1}, "shares_of_the_lowest_empty_state_percent": {"Ge 4p": 44, "In 5p": 32, "I 5p": 10, "the rest": 14}}, "ground_state": {"method": "r²SCAN+rVV10", "program": "our DFT code", "energy_above_hull_meV_per_atom": 88, "magnetic_order": "none"}, "notes_on_the_results": {"notes": ["Part of In 5p lies far down, among the s bands, which pull its lower mark down to −12.5 eV, and can pull its centre too, which comes out at −4.13 eV, so neither is given as a value.", "Part of Ge 4p lies far down, among the s bands, which pull its lower mark down to −10.5 eV, and can pull its centre too, which comes out at −3.90 eV, so neither is given as a value."]}, "run_times": {"this_property": ["Our DFT code, r²SCAN+rVV10 single point with density of states (15 atoms, 4×4×4 k-mesh, 8×8×8 k-mesh for the density of states): 71 s on 16 vCPUs (Intel Xeon)."]}}